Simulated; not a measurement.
{"formula": "Sb2AsSe2", "space_group": "C2/m", "property": "electronic permittivity and Born charges", "method": {"name": "HSE06 perturbation theory, with the ions held, on the structure from r²SCAN+rVV10", "program": "dft", "known_error": "In our tests of HSE06 on 19 crystals without moments, the electronic permittivity was typically 2% from the measured one, and at worst 35% too low."}, "notes": ["The structure's stability wasn't tested in HSE06.", "The values leave out spin–orbit coupling."], "caution": "Some of these results are doubtful; see the notes after them.", "structure": {"cell": {"a": 11.144, "b": 4.035, "c": 12.978, "beta": 114.29}, "sites": [["Sb", "4i", 0.0875, 0, 0.3982], ["Sb", "4i", 0.288, 0, 0.837], ["As", "4i", 0.1145, 0, 0.0117], ["Se", "4i", 0.328, 0, 0.4207], ["Se", "4i", 0.4805, 0, 0.77]], "relaxed_in": "r²SCAN+rVV10", "starting_structure": "a calculated one, made by putting other elements into a structure from the Materials Project or the Crystallography Open Database and relaxing it with the learned potential PET-OMat"}, "values": {"electronic_permittivity": null, "refractive_index": null, "principal_refractive_indices": null, "birefringence": null, "reflectance_below_the_gap": null, "electronic_polarisability_Å3_per_formula_unit": null, "electronic_permittivity_tensor": null, "born_charges_e": null}, "ground_state": {"method": "r²SCAN+rVV10", "program": "dft", "energy_above_hull_meV_per_atom": 0, "magnetic_order": "none"}, "notes_on_the_results": {"notes": ["The numbers that follow are only as calculated, and are too unsure to count as results. The response to a field didn't converge with the k-points of our usual mesh, and no finer one was run.", "Electronic permittivity ε∞, with the ions held: 17.99 along b, and from 11.42 to 15.88 in the plane of a and c, with a mean of 15.10. Well below the gap and above the vibrations, the mean gives a refractive index of 3.885, and the birefringence is 0.862. Light that passes straight through the layers has indices of 3.963 and 4.241, which differ by 0.279.", "Born charges in e, as means over directions: Sb1 +5.15 (principal values +2.52, +5.38 and +7.55), Sb2 +2.00 (principal values +1.18, +1.38 and +3.45), As −0.74 (principal values −1.00, −0.86 and −0.35), Se1 −3.18 (principal values −3.81, −3.59 and −2.15), Se2 −3.23 (principal values −4.11, −4.03 and −1.55).", "Where the gap without exact exchange is narrow or closed, as it is here, HSE06's electronic permittivity can be far off.", "The remaining notes are on the crystal's structure and ground state.", "In r²SCAN+rVV10, a gap as narrow as this crystal's is often half the real one, or less."]}, "run_times": {"this_property": ["HSE06 single point (10 atoms, 36 k-points): 21 s on 16 vCPUs (AMD EPYC).", "HSE06 DFPT permittivity and Born charges with their ground state (10 atoms, 36 k-points): 17 min on 32 vCPUs (AMD EPYC).", "Together these used 9.4 vCPU-hours."]}}